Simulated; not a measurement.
{"formula": "Nb2VSe4", "space_group": "C2/m", "property": "band gap", "method": {"name": "HSE06, without phonons or spin–orbit coupling", "program": "dft", "known_error": "In our tests HSE06 left no gap in two magnets that are measured to have one of about 1 eV or more."}, "notes": ["The calculation keeps the crystal's symmetry, so it could miss a gap that needs orbitals or charges to order, or atoms to pair.", "The remaining notes are on the crystal's structure and ground state.", "Without a U, r²SCAN can turn an insulating sulfide or selenide with moments into a metal, as r²SCAN did GaV₄S₈ in our tests, though most such metals had no gap in HSE06 either.", "r²SCAN can give a metal moments that are too large, or that the real one lacks, and can choose the wrong order."], "caution": "The crystal's structure or ground state is in some doubt; see the notes after the results.", "structure": {"cell": {"a": 13.823, "b": 3.533, "c": 6.338, "beta": 115.88}, "sites": [["Nb", "4i", 0.2563, 0, 0.321], ["V", "2a", 0, 0, 0], ["Se", "4i", 0.1024, 0, 0.447], ["Se", "4i", 0.3632, 0, 0.0221]], "relaxed_in": "r²SCAN", "starting_structure": "a calculated one from the Materials Project"}, "values": {"band_gap_eV": 0.0}, "ground_state": {"method": "r²SCAN", "program": "dft", "energy_above_hull_meV_per_atom": 16, "band_gap_eV": 0.0, "magnetic_order": "antiferromagnetic"}, "notes_on_the_results": {"notes": ["The remaining notes are on the crystal's structure and ground state.", "In its magnetic order, a distortion shifts atoms by up to 0.01 Å, which is averaged out in the structure that is given."]}, "run_times": {"this_property": ["HSE06 single point with band energies (14 atoms, 64 k-points, bands at 4 k-points, spin-polarised): 8.0 min on 32 vCPUs (Intel Xeon).", "PBEsol+U single point, 5 runs (14 atoms, 8 k-points, spin-polarised): 8 to 10 s each on 4 vCPUs (AMD EPYC), summing to 44 s.", "PBEsol+U search for the lowest filling of the orbitals (14 atoms, 8 k-points, spin-polarised, light settings): 3.5 min on 4 vCPUs (AMD EPYC).", "HSE06 single point with band energies, with its SCF unconverged, 2 runs (14 atoms, 64 k-points, bands at 4 k-points, spin-polarised): 1.9 to 3.0 min each on 32 vCPUs (AMD EPYC).", "Together these used 7.2 vCPU-hours."]}}